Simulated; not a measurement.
{"formula": "Ca2Rh3ZnGe4", "space_group": "P-4m2", "property": "Bader charges", "method": {"name": "r²SCAN, with Bader's analysis of the density", "program": "our DFT code", "known_error": "In our tests on over 100 crystals, our DFT code's and VASP's mean charges of an element differed by 0.01 e in the median, and by about 0.3 e at most, in perchlorates, where our DFT code's match a calculation with all the electrons."}, "notes": ["Sites are numbered by element in the order of the structure's list, and are given only where an element's atoms differ by 0.05 e or more.", "A Bader charge is not an oxidation state: in a salt it's usually smaller, and in an alloy it also counts how the atoms share the space.", "Our own script averages the atoms' charges, and gives any maximum of the density on a bond between two like atoms of a non-metal or metalloid to those atoms.", "Electrons between the atoms, as in an electride, count as an atom's unless the density has a maximum there."], "values": {"mean_charges_e": {"Ca": 1.42, "Rh": -0.89, "Zn": 0.17, "Ge": -0.08}, "charges_of_unlike_sites_e": {"Rh1": -0.72, "Rh2": -0.98, "Ge1": 0.18, "Ge2": 0.17, "Ge3": -0.34}, "mean_basin_volumes_Å3": {"Ca": 13.5, "Rh": 21.7, "Zn": 15.1, "Ge": 18.5}}, "structure": {"cell": {"a": 4.178, "c": 10.366}, "sites": [["Ca", "2g", 0, 0.5, 0.2536], ["Rh", "1a", 0, 0, 0], ["Rh", "2g", 0, 0.5, 0.6261], ["Zn", "1b", 0.5, 0.5, 0], ["Ge", "1c", 0.5, 0.5, 0.5], ["Ge", "1d", 0, 0, 0.5], ["Ge", "2g", 0, 0.5, 0.8629]], "relaxed_in": "r²SCAN", "starting_structure": "a calculated one from the Alexandria database"}, "ground_state": {"method": "r²SCAN", "program": "our DFT code", "energy_above_hull_meV_per_atom": 114, "magnetic_order": "none"}, "run_times": {"this_property": ["Our DFT code, r²SCAN single point with Bader charges (10 atoms, 486 k-points): 83 s on 4 vCPUs (Intel Xeon)."]}}